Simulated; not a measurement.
{"material": "amorphous Si₀.₈Ca₀.₂O₁.₈ on 4H-SiC", "family": "amorphous insulators on GaN and silicon carbide", "design": {"channel": "4H-SiC", "host": "Si", "guest": "Ca", "share": 0.2, "nitrogen": 0}, "what": "one periodic stack of amorphous Si₀.₈Ca₀.₂O₁.₈ and 4H-SiC(0001), with two interfaces", "formula": "Ca8C120H24O84Si152", "method": "Quenched from the melt with the learned potential PET-MAD, and partly relaxed in r²SCAN with the channel's inner planes held. The barriers use this stack's line-up, HSE06 edges for the channel, and dielectric-dependent PBE0 edges for the vibrating glass. The channel is two mirrored halves, whose backs are capped with hydrogen and face each other across a gap.", "check_against_measurements": {"summary": "Barriers for holes were compared with 18 photoemission values from three groups, mostly of simple oxides on GaN. A change of insulator within one group's values was 0.63 eV off, against 1.03 eV for predicting no change, but among the metal oxides alone it was hardly better than predicting no change. Barriers for electrons failed the same check (1.6 eV off, no better than no change), and oxynitrides, the interface's own dipole and the other properties are unchecked.", "properties": {"barrier for holes": {"bar": "missed, with an error in a change of 0.63 eV, where 0.5 was allowed and predicting no change gives 1.03", "least_change_taken_as_resolved": "0.65 eV"}}, "failed": {"barrier for electrons": "an error in a change of 1.63 eV, against a bar of 0.50 and 1.60 for predicting no change"}}, "known_limit": "Against 12 measured cases on GaN and SiC, ten of this method's conduction edges were within about 0.8 eV, as often high as low. MgO's was about 3 eV too low, and that of an oxide of Al and Ti 1.5 eV too high. So a change in the barrier for electrons between insulators was no better than predicting none.", "caveats": ["By our own rule, a cell is partly crystallised if its cations' strongest Bragg peak is over half a perfect crystal's. Glassy ones have 0.15 to 0.4 of it, and some lie between.", "The hybrid's gaps of these glasses can miss those of real films by about 2 eV either way. Silica's is 9.9 eV against a measured 8.9 (Afanas'ev and Stesmans, 2000), and MgO's barriers on GaN are 2.3 eV for holes and 0.1 for electrons, against a measured 1.2 and 2.8 (Supardan and colleagues, 2019)."], "against_photoemission": "This very pair wasn't compared. In the check's SiO₂ on 4H-SiC, the insulator's conduction edge over the channel's valence edge is 0.13 eV above one group's measured value, and the barrier for holes is 0.88 eV above one group's measured value. This design may miss by another amount.", "quench_ps": 13.8, "partly_crystallised": false, "strongest_bragg_peak_of_the_cations": 0.23, "barriers_ev": {"electrons": 4.066, "holes": 1.166}, "r2scan_gap_at_one_k_point_ev": 0.144, "largest_force_left_ev_angstrom": 0.074, "structure_from_learned_potential": {"lattice_angstrom": [[9.228, 5.328, 0.0], [-9.228, 5.328, 0.0], [0.0, 0.0, 48.122]], "sites_fractional": [["Si", 0.0026, 0.5081, 0.5681], ["Si", 0.1661, 0.8375, 0.5685], ["Si", 0.0002, 0.0023, 0.5735], ["Si", 0.1606, 0.3391, 0.5717], ["Si", 0.3345, 0.672, 0.5688], ["Si", 0.3319, 0.1685, 0.5698], ["Si", 0.4991, 0.5084, 0.571], ["Si", 0.6651, 0.8343, 0.5685], ["Si", 0.4947, 0.0017, 0.5682], ["Si", 0.6733, 0.336, 0.5701], ["Si", 0.8338, 0.6734, 0.5711], ["Si", 0.8262, 0.1605, 0.5681], ["C", 0.169, 0.672, 0.5558], ["C", 0.3313, 0.0042, 0.555], ["C", 0.1653, 0.1726, 0.559], ["C", 0.3292, 0.5008, 0.5571], ["C", 0.4999, 0.8375, 0.5558], ["C", 0.5026, 0.3385, 0.5595], ["C", 0.6655, 0.6682, 0.5562], ["C", 0.8343, 0.9992, 0.5569], ["C", 0.6635, 0.1672, 0.5558], ["C", 0.8342, 0.5053, 0.5569], ["C", 1.0, 0.8381, 0.5571], ["C", 0.9951, 0.3341, 0.5572], ["Si", 0.1673, 0.6678, 0.5167], ["Si", 0.3327, 0.0007, 0.5165], ["Si", 0.166, 0.1676, 0.5182], ["Si", 0.3323, 0.4995, 0.5175], ["Si", 0.4999, 0.834, 0.5168], ["Si", 0.5007, 0.3346, 0.5181], ["Si", 0.6665, 0.6667, 0.5173], ["Si", 0.8339, 0.9993, 0.5174], ["Si", 0.6659, 0.1668, 0.5168], ["Si", 0.8333, 0.5011, 0.5174], ["Si", 0.9997, 0.8346, 0.5178], ["Si", 0.9995, 0.3333, 0.5173], ["C", 0.1667, 0.5, 0.5042], ["C", 0.3333, 0.8333, 0.5042], ["C", 0.1667, 1.0, 0.5042], ["C", 0.3333, 0.3333, 0.5042], ["C", 0.5, 0.6667, 0.5042], ["C", 0.5, 0.1667, 0.5042], ["C", 0.6667, 0.5, 0.5042], ["C", 0.8333, 0.8333, 0.5042], ["C", 0.6667, 1.0, 0.5042], ["C", 0.8333, 0.3333, 0.5042], ["C", 0.0, 0.6667, 0.5042], ["C", 0.0, 0.1667, 0.5042], ["Si", 0.1667, 0.5, 0.4648], ["Si", 0.3333, 0.8333, 0.4648], ["Si", 0.1667, 1.0, 0.4648], ["Si", 0.3333, 0.3333, 0.4648], ["Si", 0.5, 0.6667, 0.4648], ["Si", 0.5, 0.1667, 0.4648], ["Si", 0.6667, 0.5, 0.4648], ["Si", 0.8333, 0.8333, 0.4648], ["Si", 0.6667, 1.0, 0.4648], ["Si", 0.8333, 0.3333, 0.4648], ["Si", 0.0, 0.6667, 0.4648], ["Si", 0.0, 0.1667, 0.4648], ["C", 0.1667, 0.6667, 0.4517], ["C", 0.3333, 0.0, 0.4517], ["C", 0.1667, 0.1667, 0.4517], ["C", 0.3333, 0.5, 0.4517], ["C", 0.5, 0.8333, 0.4517], ["C", 0.5, 0.3333, 0.4517], ["C", 0.6667, 0.6667, 0.4517], ["C", 0.8333, 0.0, 0.4517], ["C", 0.6667, 0.1667, 0.4517], ["C", 0.8333, 0.5, 0.4517], ["C", 0.0, 0.8333, 0.4517], ["C", 0.0, 0.3333, 0.4517], ["Si", 0.1667, 0.6667, 0.4125], ["Si", 0.3333, 0.0, 0.4125], ["Si", 0.1667, 0.1667, 0.4125], ["Si", 0.3333, 0.5, 0.4125], ["Si", 0.5, 0.8333, 0.4125], ["Si", 0.5, 0.3333, 0.4125], ["Si", 0.6667, 0.6667, 0.4125], ["Si", 0.8333, 0.0, 0.4125], ["Si", 0.6667, 0.1667, 0.4125], ["Si", 0.8333, 0.5, 0.4125], ["Si", 0.0, 0.8333, 0.4125], ["Si", 0.0, 0.3333, 0.4125], ["C", 1.0, 0.5, 0.3995], ["C", 0.1667, 0.8333, 0.3995], ["C", 0.0, 0.0, 0.3995], ["C", 0.1667, 0.3333, 0.3995], ["C", 0.3333, 0.6667, 0.3995], ["C", 0.3333, 0.1667, 0.3995], ["C", 0.5, 0.5, 0.3995], ["C", 0.6667, 0.8333, 0.3995], ["C", 0.5, 1.0, 0.3995], ["C", 0.6667, 0.3333, 0.3995], ["C", 0.8333, 0.6667, 0.3995], ["C", 0.8333, 0.1667, 0.3995], ["Si", 1.0, 0.5, 0.3602], ["Si", 0.1667, 0.8333, 0.3602], ["Si", 0.0, 0.0, 0.3602], ["Si", 0.1667, 0.3333, 0.3602], ["Si", 0.3333, 0.6667, 0.3602], ["Si", 0.3333, 0.1667, 0.3602], ["Si", 0.5, 0.5, 0.3602], ["Si", 0.6667, 0.8333, 0.3602], ["Si", 0.5, 1.0, 0.3602], ["Si", 0.6667, 0.3333, 0.3602], ["Si", 0.8333, 0.6667, 0.3602], ["Si", 0.8333, 0.1667, 0.3602], ["C", 0.1667, 0.6667, 0.3471], ["C", 0.3333, 0.0, 0.3471], ["C", 0.1667, 0.1667, 0.3471], ["C", 0.3333, 0.5, 0.3471], ["C", 0.5, 0.8333, 0.3471], ["C", 0.5, 0.3333, 0.3471], ["C", 0.6667, 0.6667, 0.3471], ["C", 0.8333, 0.0, 0.3471], ["C", 0.6667, 0.1667, 0.3471], ["C", 0.8333, 0.5, 0.3471], ["C", 0.0, 0.8333, 0.3471], ["C", 0.0, 0.3333, 0.3471], ["H", 0.1667, 0.6667, 0.3248], ["H", 0.3333, 0.0, 0.3248], ["H", 0.1667, 0.1667, 0.3248], ["H", 0.3333, 0.5, 0.3248], ["H", 0.5, 0.8333, 0.3248], ["H", 0.5, 0.3333, 0.3248], ["H", 0.6667, 0.6667, 0.3248], ["H", 0.8333, 0.0, 0.3248], ["H", 0.6667, 0.1667, 0.3248], ["H", 0.8333, 0.5, 0.3248], ["H", 0.0, 0.8333, 0.3248], ["H", 0.0, 0.3333, 0.3248], ["Si", 0.9982, 0.5032, 0.9977], ["Si", 0.168, 0.8368, 0.0025], ["Si", 0.0074, 0.0047, 0.0013], ["Si", 0.1674, 0.3346, 0.999], ["Si", 0.3417, 0.6766, 0.9978], ["Si", 0.331, 0.1652, 0.0017], ["Si", 0.4948, 0.4948, 0.0008], ["Si", 0.6666, 0.8257, 0.0003], ["Si", 0.4989, 0.9999, 0.0003], ["Si", 0.6645, 0.343, 0.9989], ["Si", 0.8383, 0.6752, 0.0009], ["Si", 0.8347, 0.1693, 0.0058], ["C", 0.1689, 0.667, 0.0113], ["C", 0.3365, 0.0015, 0.0147], ["C", 0.1681, 0.1707, 0.0144], ["C", 0.3337, 0.5058, 0.0121], ["C", 0.5052, 0.8367, 0.0129], ["C", 0.4978, 0.3316, 0.0138], ["C", 0.6655, 0.6621, 0.0138], ["C", 0.8342, 0.9999, 0.0116], ["C", 0.6671, 0.1721, 0.0109], ["C", 0.8345, 0.5041, 0.0121], ["C", 0.0018, 0.8371, 0.0151], ["C", 0.9998, 0.3372, 0.0125], ["Si", 0.1671, 0.6661, 0.0517], ["Si", 0.3337, 0.0002, 0.0531], ["Si", 0.1674, 0.1676, 0.0529], ["Si", 0.3336, 0.5015, 0.0518], ["Si", 0.5001, 0.8328, 0.0523], ["Si", 0.4996, 0.3332, 0.0527], ["Si", 0.6659, 0.6653, 0.0527], ["Si", 0.8335, 0.9996, 0.0527], ["Si", 0.6663, 0.1681, 0.0525], ["Si", 0.8336, 0.501, 0.0519], ["Si", 0.0005, 0.834, 0.0533], ["Si", 0.0004, 0.3347, 0.0526], ["C", 0.1667, 0.5, 0.0653], ["C", 0.3333, 0.8333, 0.0653], ["C", 0.1667, 1.0, 0.0653], ["C", 0.3333, 0.3333, 0.0653], ["C", 0.5, 0.6667, 0.0653], ["C", 0.5, 0.1667, 0.0653], ["C", 0.6667, 0.5, 0.0653], ["C", 0.8333, 0.8333, 0.0653], ["C", 0.6667, 1.0, 0.0653], ["C", 0.8333, 0.3333, 0.0653], ["C", 0.0, 0.6667, 0.0653], ["C", 0.0, 0.1667, 0.0653], ["Si", 0.1667, 0.5, 0.1046], ["Si", 0.3333, 0.8333, 0.1046], ["Si", 0.1667, 1.0, 0.1046], ["Si", 0.3333, 0.3333, 0.1046], ["Si", 0.5, 0.6667, 0.1046], ["Si", 0.5, 0.1667, 0.1046], ["Si", 0.6667, 0.5, 0.1046], ["Si", 0.8333, 0.8333, 0.1046], ["Si", 0.6667, 1.0, 0.1046], ["Si", 0.8333, 0.3333, 0.1046], ["Si", 0.0, 0.6667, 0.1046], ["Si", 0.0, 0.1667, 0.1046], ["C", 0.1667, 0.6667, 0.1178], ["C", 0.3333, 0.0, 0.1178], ["C", 0.1667, 0.1667, 0.1178], ["C", 0.3333, 0.5, 0.1178], ["C", 0.5, 0.8333, 0.1178], ["C", 0.5, 0.3333, 0.1178], ["C", 0.6667, 0.6667, 0.1178], ["C", 0.8333, 0.0, 0.1178], ["C", 0.6667, 0.1667, 0.1178], ["C", 0.8333, 0.5, 0.1178], ["C", 0.0, 0.8333, 0.1178], ["C", 0.0, 0.3333, 0.1178], ["Si", 0.1667, 0.6667, 0.157], ["Si", 0.3333, 0.0, 0.157], ["Si", 0.1667, 0.1667, 0.157], ["Si", 0.3333, 0.5, 0.157], ["Si", 0.5, 0.8333, 0.157], ["Si", 0.5, 0.3333, 0.157], ["Si", 0.6667, 0.6667, 0.157], ["Si", 0.8333, 0.0, 0.157], ["Si", 0.6667, 0.1667, 0.157], ["Si", 0.8333, 0.5, 0.157], ["Si", 0.0, 0.8333, 0.157], ["Si", 0.0, 0.3333, 0.157], ["C", 1.0, 0.5, 0.1699], ["C", 0.1667, 0.8333, 0.1699], ["C", 0.0, 0.0, 0.1699], ["C", 0.1667, 0.3333, 0.1699], ["C", 0.3333, 0.6667, 0.1699], ["C", 0.3333, 0.1667, 0.1699], ["C", 0.5, 0.5, 0.1699], ["C", 0.6667, 0.8333, 0.1699], ["C", 0.5, 1.0, 0.1699], ["C", 0.6667, 0.3333, 0.1699], ["C", 0.8333, 0.6667, 0.1699], ["C", 0.8333, 0.1667, 0.1699], ["Si", 1.0, 0.5, 0.2093], ["Si", 0.1667, 0.8333, 0.2093], ["Si", 0.0, 0.0, 0.2093], ["Si", 0.1667, 0.3333, 0.2093], ["Si", 0.3333, 0.6667, 0.2093], ["Si", 0.3333, 0.1667, 0.2093], ["Si", 0.5, 0.5, 0.2093], ["Si", 0.6667, 0.8333, 0.2093], ["Si", 0.5, 1.0, 0.2093], ["Si", 0.6667, 0.3333, 0.2093], ["Si", 0.8333, 0.6667, 0.2093], ["Si", 0.8333, 0.1667, 0.2093], ["C", 0.1667, 0.6667, 0.2224], ["C", 0.3333, 0.0, 0.2224], ["C", 0.1667, 0.1667, 0.2224], ["C", 0.3333, 0.5, 0.2224], ["C", 0.5, 0.8333, 0.2224], ["C", 0.5, 0.3333, 0.2224], ["C", 0.6667, 0.6667, 0.2224], ["C", 0.8333, 0.0, 0.2224], ["C", 0.6667, 0.1667, 0.2224], ["C", 0.8333, 0.5, 0.2224], ["C", 0.0, 0.8333, 0.2224], ["C", 0.0, 0.3333, 0.2224], ["H", 0.1667, 0.6667, 0.2446], ["H", 0.3333, 0.0, 0.2446], ["H", 0.1667, 0.1667, 0.2446], ["H", 0.3333, 0.5, 0.2446], ["H", 0.5, 0.8333, 0.2446], ["H", 0.5, 0.3333, 0.2446], ["H", 0.6667, 0.6667, 0.2446], ["H", 0.8333, 0.0, 0.2446], ["H", 0.6667, 0.1667, 0.2446], ["H", 0.8333, 0.5, 0.2446], ["H", 0.0, 0.8333, 0.2446], ["H", 0.0, 0.3333, 0.2446], ["O", 0.7167, 0.2078, 0.8785], ["Si", 0.1678, 0.9985, 0.9553], ["O", 0.7688, 0.2179, 0.6906], ["O", 0.9106, 0.4821, 0.8642], ["Ca", 0.147, 0.0753, 0.7357], ["Si", 0.7743, 0.4289, 0.7562], ["O", 0.3782, 0.2032, 0.7405], ["O", 0.2897, 0.7883, 0.6807], ["O", 0.479, 0.0561, 0.69], ["O", 0.192, 0.9761, 0.6974], ["O", 0.2055, 0.8809, 0.8008], ["Si", 0.8691, 0.1407, 0.6928], ["O", 0.1881, 0.3099, 0.8997], ["Si", 0.4738, 0.2925, 0.887], ["Ca", 0.3007, 0.4887, 0.9352], ["O", 0.3939, 0.7202, 0.7475], ["O", 0.0259, 0.5275, 0.602], ["O", 0.8148, 0.8597, 0.9217], ["O", 0.4596, 0.514, 0.7515], ["O", 0.4647, 0.3146, 0.9214], ["Si", 0.2066, 0.5004, 0.8172], ["O", 0.3918, 0.5748, 0.8954], ["O", 0.2492, 0.4612, 0.847], ["O", 0.3524, 0.6781, 0.6029], ["O", 0.3314, 0.5437, 0.7935], ["Si", 0.0719, 0.4424, 0.6243], ["O", 0.9847, 0.5025, 0.9642], ["Si", 0.1813, 0.8333, 0.9102], ["Ca", 0.4944, 0.7513, 0.6928], ["Ca", 0.952, 0.1305, 0.7949], ["Si", 0.3375, 0.5541, 0.7601], ["O", 0.9991, 0.0067, 0.607], ["O", 0.3841, 0.352, 0.6585], ["O", 0.6654, 0.5837, 0.9308], ["O", 0.6783, 0.7451, 0.7309], ["O", 0.6702, 0.7975, 0.9672], ["O", 0.3337, 0.8515, 0.9217], ["Si", 0.3272, 0.9961, 0.6153], ["Si", 0.0209, 0.2698, 0.9029], ["Si", 0.309, 0.4379, 0.8759], ["O", 0.6392, 0.3982, 0.8792], ["O", 0.027, 0.0036, 0.9677], ["O", 0.9108, 0.4259, 0.7399], ["Si", 0.3059, 0.9986, 0.8596], ["Si", 0.5709, 0.4244, 0.9444], ["Ca", 0.8291, 0.5336, 0.638], ["O", 0.9417, 0.1044, 0.6672], ["O", 0.3793, 0.9201, 0.8429], ["O", 0.493, 0.9925, 0.9667], ["O", 0.7514, 0.9829, 0.7079], ["O", 0.4732, 0.0025, 0.6024], ["O", 0.9137, 0.9967, 0.7521], ["O", 0.6195, 0.3464, 0.6768], ["O", 0.9947, 0.2527, 0.715], ["Si", 0.6203, 0.1952, 0.6771], ["Si", 0.7553, 0.229, 0.6221], ["O", 0.4378, 0.8446, 0.7963], ["O", 0.172, 0.539, 0.6495], ["Si", 0.4946, 0.6827, 0.6176], ["O", 0.3909, 0.3501, 0.8683], ["O", 0.5199, 0.727, 0.6491], ["O", 0.1881, 0.8526, 0.6025], ["O", 0.6512, 0.9384, 0.7604], ["Si", 0.5972, 0.5672, 0.7308], ["Si", 0.4792, 0.8783, 0.764], ["O", 0.4154, 0.1464, 0.7926], ["Si", 0.7583, 0.9176, 0.7388], ["Si", 0.4552, 0.868, 0.943], ["Si", 0.1373, 0.6319, 0.6738], ["Si", 0.7964, 0.1333, 0.8613], ["O", 0.3108, 0.1422, 0.9679], ["O", 0.7036, 0.3289, 0.6042], ["O", 0.1992, 0.6497, 0.8222], ["O", 0.0116, 0.658, 0.6648], ["O", 0.6448, 0.8186, 0.6026], ["O", 0.8238, 0.4987, 0.7857], ["Si", 0.2477, 0.0534, 0.8037], ["Si", 0.3066, 0.9551, 0.681], ["O", 0.7928, 0.1324, 0.8288], ["O", 0.745, 0.9798, 0.8786], ["O", 0.6745, 0.5892, 0.6547], ["O", 0.3266, 0.1433, 0.6041], ["O", 0.6489, 0.3608, 0.9654], ["O", 0.478, 0.4682, 0.967], ["Si", 0.7806, 0.3827, 0.8834], ["O", 0.4361, 0.9914, 0.7519], ["O", 0.1375, 0.0893, 0.7886], ["O", 0.0562, 0.3698, 0.8068], ["O", 0.9082, 0.3401, 0.6379], ["O", 0.8514, 0.705, 0.9675], ["O", 0.0567, 0.6757, 0.9206], ["O", 0.3058, 0.0006, 0.6479], ["O", 0.6442, 0.2594, 0.7582], ["Si", 0.3025, 0.8205, 0.8152], ["O", 0.1396, 0.3531, 0.6073], ["O", 0.2453, 0.0711, 0.8379], ["O", 0.6336, 0.1483, 0.6451], ["O", 0.1765, 0.4506, 0.7474], ["O", 0.7983, 0.137, 0.6019], ["O", 0.7088, 0.513, 0.7373], ["Ca", 0.1738, 0.1815, 0.6436], ["O", 0.1577, 0.3319, 0.9667], ["Si", 0.7535, 0.74, 0.9456], ["Si", 0.5431, 0.4517, 0.6702], ["Ca", 0.8128, 0.835, 0.6364], ["O", 0.0564, 0.4227, 0.9189], ["O", 0.835, 0.6812, 0.6043], ["Si", 0.7631, 0.9741, 0.9116], ["O", 0.1813, 0.8637, 0.8779], ["O", 0.4106, 0.1213, 0.882], ["O", 0.1169, 0.537, 0.7016], ["O", 0.5267, 0.5267, 0.6999], ["O", 0.1693, 0.8579, 0.9693], ["O", 0.8136, 0.419, 0.9177], ["O", 0.1602, 0.965, 0.9233], ["Ca", 0.8783, 0.4106, 0.8203], ["Si", 0.0436, 0.4176, 0.726], ["O", 0.3729, 0.7108, 0.9631], ["Si", 0.4684, 0.1585, 0.7597], ["Si", 0.9752, 0.5078, 0.9298], ["O", 0.4924, 0.5363, 0.6047], ["O", 0.8976, 0.1342, 0.9217], ["O", 0.9657, 0.2389, 0.8715], ["O", 0.6063, 0.9197, 0.9272]]}, "structure_after_r2scan": {"lattice_angstrom": [[9.228, 5.328, 0.0], [-9.228, 5.328, 0.0], [0.0, 0.0, 48.122]], "sites_fractional": [["Si", 0.0032, 0.5045, 0.5682], ["Si", 0.166, 0.8339, 0.5682], ["Si", 0.0001, 0.9993, 0.5729], ["Si", 0.1614, 0.3353, 0.5709], ["Si", 0.3354, 0.6692, 0.5688], ["Si", 0.3319, 0.1643, 0.57], ["Si", 0.4994, 0.5051, 0.5707], ["Si", 0.665, 0.8318, 0.5683], ["Si", 0.4954, 0.9988, 0.5677], ["Si", 0.6738, 0.3328, 0.5703], ["Si", 0.8342, 0.6706, 0.5712], ["Si", 0.8269, 0.1584, 0.5676], ["C", 0.1692, 0.6688, 0.5558], ["C", 0.3314, 0.0013, 0.5547], ["C", 0.1663, 0.1697, 0.5586], ["C", 0.3298, 0.4983, 0.5568], ["C", 0.5001, 0.835, 0.5555], ["C", 0.5027, 0.3352, 0.5597], ["C", 0.6661, 0.6659, 0.5561], ["C", 0.8341, 0.9968, 0.5565], ["C", 0.6638, 0.1651, 0.5555], ["C", 0.8346, 0.5023, 0.5571], ["C", 0.0002, 0.835, 0.5569], ["C", 0.9957, 0.3315, 0.5567], ["Si", 0.1674, 0.6672, 0.5169], ["Si", 0.3327, 0.0002, 0.5165], ["Si", 0.1663, 0.167, 0.5183], ["Si", 0.3324, 0.4992, 0.5175], ["Si", 0.5, 0.8336, 0.5168], ["Si", 0.5007, 0.3339, 0.5183], ["Si", 0.6668, 0.6664, 0.5174], ["Si", 0.8339, 0.9987, 0.5174], ["Si", 0.6658, 0.1664, 0.5168], ["Si", 0.8334, 0.5007, 0.5176], ["Si", 0.9997, 0.834, 0.5178], ["Si", 0.9994, 0.3329, 0.5173], ["C", 0.1667, 0.5, 0.5042], ["C", 0.3333, 0.8333, 0.5042], ["C", 0.1667, 1.0, 0.5042], ["C", 0.3333, 0.3333, 0.5042], ["C", 0.5, 0.6667, 0.5042], ["C", 0.5, 0.1667, 0.5042], ["C", 0.6667, 0.5, 0.5042], ["C", 0.8333, 0.8333, 0.5042], ["C", 0.6667, 1.0, 0.5042], ["C", 0.8333, 0.3333, 0.5042], ["C", 0.0, 0.6667, 0.5042], ["C", 0.0, 0.1667, 0.5042], ["Si", 0.1667, 0.5, 0.4648], ["Si", 0.3333, 0.8333, 0.4648], ["Si", 0.1667, 1.0, 0.4648], ["Si", 0.3333, 0.3333, 0.4648], ["Si", 0.5, 0.6667, 0.4648], ["Si", 0.5, 0.1667, 0.4648], ["Si", 0.6667, 0.5, 0.4648], ["Si", 0.8333, 0.8333, 0.4648], ["Si", 0.6667, 1.0, 0.4648], ["Si", 0.8333, 0.3333, 0.4648], ["Si", 0.0, 0.6667, 0.4648], ["Si", 0.0, 0.1667, 0.4648], ["C", 0.1667, 0.6667, 0.4517], ["C", 0.3333, 0.0, 0.4517], ["C", 0.1667, 0.1667, 0.4517], ["C", 0.3333, 0.5, 0.4517], ["C", 0.5, 0.8333, 0.4517], ["C", 0.5, 0.3333, 0.4517], ["C", 0.6667, 0.6667, 0.4517], ["C", 0.8333, 0.0, 0.4517], ["C", 0.6667, 0.1667, 0.4517], ["C", 0.8333, 0.5, 0.4517], ["C", 0.0, 0.8333, 0.4517], ["C", 0.0, 0.3333, 0.4517], ["Si", 0.1667, 0.6667, 0.4125], ["Si", 0.3333, 0.0, 0.4125], ["Si", 0.1667, 0.1667, 0.4125], ["Si", 0.3333, 0.5, 0.4125], ["Si", 0.5, 0.8333, 0.4125], ["Si", 0.5, 0.3333, 0.4125], ["Si", 0.6667, 0.6667, 0.4125], ["Si", 0.8333, 0.0, 0.4125], ["Si", 0.6667, 0.1667, 0.4125], ["Si", 0.8333, 0.5, 0.4125], ["Si", 0.0, 0.8333, 0.4125], ["Si", 0.0, 0.3333, 0.4125], ["C", 1.0, 0.5, 0.3995], ["C", 0.1667, 0.8333, 0.3995], ["C", 0.0, 0.0, 0.3995], ["C", 0.1667, 0.3333, 0.3995], ["C", 0.3333, 0.6667, 0.3995], ["C", 0.3333, 0.1667, 0.3995], ["C", 0.5, 0.5, 0.3995], ["C", 0.6667, 0.8333, 0.3995], ["C", 0.5, 1.0, 0.3995], ["C", 0.6667, 0.3333, 0.3995], ["C", 0.8333, 0.6667, 0.3995], ["C", 0.8333, 0.1667, 0.3995], ["Si", 1.0, 0.5, 0.3602], ["Si", 0.1667, 0.8333, 0.3602], ["Si", 0.0, 0.0, 0.3602], ["Si", 0.1667, 0.3333, 0.3602], ["Si", 0.3333, 0.6667, 0.3602], ["Si", 0.3333, 0.1667, 0.3602], ["Si", 0.5, 0.5, 0.3602], ["Si", 0.6667, 0.8333, 0.3602], ["Si", 0.5, 1.0, 0.3602], ["Si", 0.6667, 0.3333, 0.3602], ["Si", 0.8333, 0.6667, 0.3602], ["Si", 0.8333, 0.1667, 0.3602], ["C", 0.1667, 0.6667, 0.3471], ["C", 0.3333, 0.0, 0.3471], ["C", 0.1667, 0.1667, 0.3471], ["C", 0.3333, 0.5, 0.3471], ["C", 0.5, 0.8333, 0.3471], ["C", 0.5, 0.3333, 0.3471], ["C", 0.6667, 0.6667, 0.3471], ["C", 0.8333, 0.0, 0.3471], ["C", 0.6667, 0.1667, 0.3471], ["C", 0.8333, 0.5, 0.3471], ["C", 0.0, 0.8333, 0.3471], ["C", 0.0, 0.3333, 0.3471], ["H", 0.1667, 0.6667, 0.3248], ["H", 0.3333, 0.0, 0.3248], ["H", 0.1667, 0.1667, 0.3248], ["H", 0.3333, 0.5, 0.3248], ["H", 0.5, 0.8333, 0.3248], ["H", 0.5, 0.3333, 0.3248], ["H", 0.6667, 0.6667, 0.3248], ["H", 0.8333, 0.0, 0.3248], ["H", 0.6667, 0.1667, 0.3248], ["H", 0.8333, 0.5, 0.3248], ["H", 0.0, 0.8333, 0.3248], ["H", 0.0, 0.3333, 0.3248], ["Si", 0.9962, 0.4992, 0.9972], ["Si", 0.1667, 0.8336, 0.0019], ["Si", 0.0064, 0.0018, 0.0005], ["Si", 0.1654, 0.3317, 0.9985], ["Si", 0.3404, 0.6734, 0.9977], ["Si", 0.3295, 0.1619, 0.0009], ["Si", 0.4937, 0.4907, 1.0], ["Si", 0.6649, 0.8218, 0.9997], ["Si", 0.498, 0.9972, 0.9999], ["Si", 0.664, 0.3394, 0.9988], ["Si", 0.837, 0.6716, 0.0007], ["Si", 0.8341, 0.167, 0.0053], ["C", 0.1674, 0.6641, 0.011], ["C", 0.3354, 0.9988, 0.0143], ["C", 0.1671, 0.1682, 0.014], ["C", 0.3333, 0.5028, 0.0117], ["C", 0.5044, 0.8343, 0.0127], ["C", 0.4966, 0.3284, 0.0136], ["C", 0.6641, 0.659, 0.0136], ["C", 0.8329, 0.9968, 0.0112], ["C", 0.666, 0.1691, 0.0111], ["C", 0.8338, 0.5014, 0.0121], ["C", 0.0009, 0.8344, 0.0147], ["C", 0.999, 0.335, 0.0125], ["Si", 0.1667, 0.6655, 0.0514], ["Si", 0.3336, 0.9997, 0.0527], ["Si", 0.1672, 0.1671, 0.0524], ["Si", 0.3336, 0.5009, 0.0515], ["Si", 0.5, 0.8324, 0.052], ["Si", 0.4992, 0.3326, 0.0524], ["Si", 0.6654, 0.6644, 0.0524], ["Si", 0.8334, 0.9991, 0.0525], ["Si", 0.6662, 0.1676, 0.0524], ["Si", 0.8334, 0.5006, 0.0517], ["Si", 0.0004, 0.8336, 0.0529], ["Si", 0.0002, 0.3342, 0.0524], ["C", 0.1667, 0.5, 0.0653], ["C", 0.3333, 0.8333, 0.0653], ["C", 0.1667, 1.0, 0.0653], ["C", 0.3333, 0.3333, 0.0653], ["C", 0.5, 0.6667, 0.0653], ["C", 0.5, 0.1667, 0.0653], ["C", 0.6667, 0.5, 0.0653], ["C", 0.8333, 0.8333, 0.0653], ["C", 0.6667, 1.0, 0.0653], ["C", 0.8333, 0.3333, 0.0653], ["C", 0.0, 0.6667, 0.0653], ["C", 0.0, 0.1667, 0.0653], ["Si", 0.1667, 0.5, 0.1046], ["Si", 0.3333, 0.8333, 0.1046], ["Si", 0.1667, 1.0, 0.1046], ["Si", 0.3333, 0.3333, 0.1046], ["Si", 0.5, 0.6667, 0.1046], ["Si", 0.5, 0.1667, 0.1046], ["Si", 0.6667, 0.5, 0.1046], ["Si", 0.8333, 0.8333, 0.1046], ["Si", 0.6667, 1.0, 0.1046], ["Si", 0.8333, 0.3333, 0.1046], ["Si", 0.0, 0.6667, 0.1046], ["Si", 0.0, 0.1667, 0.1046], ["C", 0.1667, 0.6667, 0.1178], ["C", 0.3333, 0.0, 0.1178], ["C", 0.1667, 0.1667, 0.1178], ["C", 0.3333, 0.5, 0.1178], ["C", 0.5, 0.8333, 0.1178], ["C", 0.5, 0.3333, 0.1178], ["C", 0.6667, 0.6667, 0.1178], ["C", 0.8333, 0.0, 0.1178], ["C", 0.6667, 0.1667, 0.1178], ["C", 0.8333, 0.5, 0.1178], ["C", 0.0, 0.8333, 0.1178], ["C", 0.0, 0.3333, 0.1178], ["Si", 0.1667, 0.6667, 0.157], ["Si", 0.3333, 0.0, 0.157], ["Si", 0.1667, 0.1667, 0.157], ["Si", 0.3333, 0.5, 0.157], ["Si", 0.5, 0.8333, 0.157], ["Si", 0.5, 0.3333, 0.157], ["Si", 0.6667, 0.6667, 0.157], ["Si", 0.8333, 0.0, 0.157], ["Si", 0.6667, 0.1667, 0.157], ["Si", 0.8333, 0.5, 0.157], ["Si", 0.0, 0.8333, 0.157], ["Si", 0.0, 0.3333, 0.157], ["C", 1.0, 0.5, 0.1699], ["C", 0.1667, 0.8333, 0.1699], ["C", 0.0, 0.0, 0.1699], ["C", 0.1667, 0.3333, 0.1699], ["C", 0.3333, 0.6667, 0.1699], ["C", 0.3333, 0.1667, 0.1699], ["C", 0.5, 0.5, 0.1699], ["C", 0.6667, 0.8333, 0.1699], ["C", 0.5, 1.0, 0.1699], ["C", 0.6667, 0.3333, 0.1699], ["C", 0.8333, 0.6667, 0.1699], ["C", 0.8333, 0.1667, 0.1699], ["Si", 1.0, 0.5, 0.2093], ["Si", 0.1667, 0.8333, 0.2093], ["Si", 0.0, 0.0, 0.2093], ["Si", 0.1667, 0.3333, 0.2093], ["Si", 0.3333, 0.6667, 0.2093], ["Si", 0.3333, 0.1667, 0.2093], ["Si", 0.5, 0.5, 0.2093], ["Si", 0.6667, 0.8333, 0.2093], ["Si", 0.5, 1.0, 0.2093], ["Si", 0.6667, 0.3333, 0.2093], ["Si", 0.8333, 0.6667, 0.2093], ["Si", 0.8333, 0.1667, 0.2093], ["C", 0.1667, 0.6667, 0.2224], ["C", 0.3333, 0.0, 0.2224], ["C", 0.1667, 0.1667, 0.2224], ["C", 0.3333, 0.5, 0.2224], ["C", 0.5, 0.8333, 0.2224], ["C", 0.5, 0.3333, 0.2224], ["C", 0.6667, 0.6667, 0.2224], ["C", 0.8333, 0.0, 0.2224], ["C", 0.6667, 0.1667, 0.2224], ["C", 0.8333, 0.5, 0.2224], ["C", 0.0, 0.8333, 0.2224], ["C", 0.0, 0.3333, 0.2224], ["H", 0.1667, 0.6667, 0.2446], ["H", 0.3333, 0.0, 0.2446], ["H", 0.1667, 0.1667, 0.2446], ["H", 0.3333, 0.5, 0.2446], ["H", 0.5, 0.8333, 0.2446], ["H", 0.5, 0.3333, 0.2446], ["H", 0.6667, 0.6667, 0.2446], ["H", 0.8333, 0.0, 0.2446], ["H", 0.6667, 0.1667, 0.2446], ["H", 0.8333, 0.5, 0.2446], ["H", 0.0, 0.8333, 0.2446], ["H", 0.0, 0.3333, 0.2446], ["O", 0.7226, 0.196, 0.8771], ["Si", 0.166, 0.9929, 0.9545], ["O", 0.7692, 0.1837, 0.6905], ["O", 0.9122, 0.4705, 0.8633], ["Ca", 0.1675, 0.0531, 0.7363], ["Si", 0.7931, 0.3935, 0.7544], ["O", 0.4018, 0.1646, 0.7386], ["O", 0.2928, 0.7678, 0.6802], ["O", 0.482, 0.0319, 0.6893], ["O", 0.1941, 0.954, 0.6969], ["O", 0.2225, 0.8519, 0.8], ["Si", 0.8684, 0.1061, 0.6926], ["O", 0.1853, 0.2947, 0.9017], ["Si", 0.4749, 0.2628, 0.8871], ["Ca", 0.2979, 0.4863, 0.9348], ["O", 0.4078, 0.6812, 0.7481], ["O", 0.0274, 0.5197, 0.6021], ["O", 0.8114, 0.8488, 0.9215], ["O", 0.4828, 0.482, 0.7528], ["O", 0.4736, 0.2944, 0.9212], ["Si", 0.2185, 0.4663, 0.817], ["O", 0.4055, 0.5462, 0.8956], ["O", 0.2582, 0.4365, 0.8479], ["O", 0.3551, 0.6751, 0.6028], ["O", 0.3439, 0.5051, 0.7937], ["Si", 0.0731, 0.432, 0.6239], ["O", 0.9792, 0.4924, 0.9636], ["Si", 0.1781, 0.8225, 0.91], ["Ca", 0.4917, 0.7158, 0.6937], ["Ca", 0.968, 0.0967, 0.7954], ["Si", 0.3546, 0.515, 0.7604], ["O", 0.9994, 0.0026, 0.6063], ["O", 0.3869, 0.3288, 0.6588], ["O", 0.6631, 0.5728, 0.9304], ["O", 0.704, 0.7138, 0.7311], ["O", 0.6652, 0.7887, 0.9665], ["O", 0.3303, 0.8401, 0.9217], ["Si", 0.3281, 0.9874, 0.6152], ["Si", 0.0191, 0.2583, 0.9033], ["Si", 0.3113, 0.4079, 0.8771], ["O", 0.6344, 0.3768, 0.8768], ["O", 0.0256, 0.9987, 0.9668], ["O", 0.9338, 0.3976, 0.7382], ["Si", 0.3175, 0.9713, 0.8594], ["Si", 0.5699, 0.4128, 0.9439], ["Ca", 0.8381, 0.5318, 0.6378], ["O", 0.9259, 0.0635, 0.6653], ["O", 0.3819, 0.8797, 0.8441], ["O", 0.4941, 0.9892, 0.9662], ["O", 0.7586, 0.952, 0.7094], ["O", 0.4738, 0.9974, 0.6017], ["O", 0.9327, 0.9735, 0.7517], ["O", 0.6245, 0.3232, 0.6768], ["O", 0.0077, 0.2241, 0.7115], ["Si", 0.6245, 0.1717, 0.6772], ["Si", 0.7569, 0.2213, 0.6221], ["O", 0.4497, 0.8097, 0.7971], ["O", 0.1785, 0.525, 0.6487], ["Si", 0.496, 0.6772, 0.6176], ["O", 0.3721, 0.301, 0.8697], ["O", 0.5251, 0.7183, 0.6492], ["O", 0.188, 0.8465, 0.602], ["O", 0.6661, 0.8933, 0.7624], ["Si", 0.6163, 0.5357, 0.731], ["Si", 0.4951, 0.839, 0.765], ["O", 0.4385, 0.1125, 0.7908], ["Si", 0.775, 0.8847, 0.7395], ["Si", 0.4539, 0.8626, 0.943], ["Si", 0.1439, 0.6075, 0.675], ["Si", 0.8019, 0.1191, 0.8607], ["O", 0.3083, 0.1369, 0.9671], ["O", 0.7062, 0.3228, 0.6043], ["O", 0.2051, 0.6138, 0.8203], ["O", 0.0086, 0.6215, 0.6684], ["O", 0.6443, 0.8145, 0.6024], ["O", 0.8403, 0.4641, 0.7838], ["Si", 0.2713, 0.0266, 0.8023], ["Si", 0.3101, 0.934, 0.6807], ["O", 0.8031, 0.1156, 0.8282], ["O", 0.7461, 0.9659, 0.8783], ["O", 0.6709, 0.5661, 0.6546], ["O", 0.3248, 0.134, 0.6042], ["O", 0.6501, 0.3546, 0.9653], ["O", 0.475, 0.4579, 0.9661], ["Si", 0.7805, 0.3699, 0.8818], ["O", 0.4588, 0.953, 0.7509], ["O", 0.1629, 0.065, 0.7871], ["O", 0.0701, 0.3349, 0.8063], ["O", 0.9108, 0.33, 0.6377], ["O", 0.8487, 0.6986, 0.9672], ["O", 0.0516, 0.6656, 0.9203], ["O", 0.3077, 0.9839, 0.6479], ["O", 0.6675, 0.222, 0.7557], ["Si", 0.3124, 0.7864, 0.8155], ["O", 0.1405, 0.3457, 0.606], ["O", 0.2708, 0.0489, 0.8363], ["O", 0.6365, 0.1319, 0.6446], ["O", 0.1977, 0.4086, 0.7458], ["O", 0.7994, 0.1324, 0.6011], ["O", 0.7243, 0.4744, 0.7352], ["Ca", 0.1755, 0.1634, 0.6438], ["O", 0.1539, 0.3294, 0.9662], ["Si", 0.7483, 0.729, 0.9454], ["Si", 0.5467, 0.4264, 0.6706], ["Ca", 0.8129, 0.8384, 0.6367], ["O", 0.0535, 0.4143, 0.9179], ["O", 0.8359, 0.6779, 0.6043], ["Si", 0.7602, 0.9634, 0.9114], ["O", 0.1814, 0.8463, 0.8774], ["O", 0.4225, 0.0929, 0.8821], ["O", 0.1483, 0.5132, 0.7015], ["O", 0.5339, 0.4984, 0.7009], ["O", 0.1676, 0.8531, 0.9686], ["O", 0.8098, 0.4075, 0.9164], ["O", 0.159, 0.9568, 0.9225], ["Ca", 0.9013, 0.392, 0.8197], ["Si", 0.0656, 0.3867, 0.7248], ["O", 0.3718, 0.7061, 0.963], ["Si", 0.4917, 0.121, 0.7581], ["Si", 0.9699, 0.4969, 0.9292], ["O", 0.4925, 0.5317, 0.6043], ["O", 0.8923, 0.1239, 0.9218], ["O", 0.9704, 0.2252, 0.8715], ["O", 0.6019, 0.9099, 0.9264]]}, "definitions": "The barrier for holes is the channel's valence edge less the insulator's, and that for electrons is the insulator's conduction edge less the channel's. By our own rule, the glass's valence edge passes over one filled level for every 20 anions, which in oxides usually puts it 0.2 to 0.7 eV under the highest, and with nitrogen can put it further. Its conduction edge passes over up to as many empty levels that are spread over fewer than ten atoms.", "run_times": ["r²SCAN and HSE06 on the channel's crystal (8 atoms): 8 s on 16 vCPUs (Intel Xeon).", "melt, quench and vibrations of the glass with PET-MAD, 6 runs (112 atoms): 963 to 2,879 s each on 4 vCPUs (AMD EPYC, Intel Xeon).", "r²SCAN relaxation of the glass in the DFT code, 6 runs (112 atoms): 143 to 340 s each on 16 vCPUs (AMD EPYC).", "levels of the glass in the DFT code, once with HSE06 and twice with dielectric-dependent PBE0, 6 runs (112 atoms): 212 to 683 s each on 16 vCPUs (AMD EPYC, Intel Xeon).", "melt and quench of the insulator on the channel with PET-MAD, 10 runs (292 atoms): 801 to 4,091 s each on 16 vCPUs (AMD EPYC, Intel Xeon).", "r²SCAN relaxation of the stack in the DFT code, 10 runs (388 atoms): 167 to 301 s each on 16 vCPUs (AMD EPYC)."]}